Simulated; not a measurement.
{"formula": "NaLiHgBr4", "space_group": "Imma", "property": "band gap", "method": {"name": "HSE06, without phonons or spin–orbit coupling, but for the values that name the coupling", "program": "dft", "known_error": "In our tests on 150 semiconductors to which it gave 1 to 4 eV, HSE06 missed the measured gap by 0.3 eV on average, and was up to about 1 eV too narrow in ionic ones."}, "notes": ["The change that spin–orbit coupling makes to the gap is from HSE06 made self-consistent with it.", "In our tests on 16 gaps under 4 eV, HSE06 with the coupling was 0.2 eV narrower than measured on average, and it can be 1 eV narrower in an ionic crystal."], "values": {"band_gap_eV": 2.91, "gap_type": "direct", "valence_top_at": "Γ", "conduction_bottom_at": "Γ", "least_direct_gap_eV": 2.91, "band_gap_with_spin_orbit_eV": 2.76, "least_direct_gap_with_spin_orbit_eV": 2.76}, "structure": {"cell": {"a": 8.127, "b": 8.217, "c": 11.587}, "sites": [["Na", "4c", 0.25, 0.25, 0.25], ["Li", "4a", 0, 0, 0], ["Hg", "4e", 0, 0.25, 0.6264], ["Br", "8h", 0, 0.0056, 0.234], ["Br", "8i", 0.2301, 0.25, 1.0011]], "relaxed_in": "r²SCAN+rVV10", "starting_structure": "a calculated one from the Alexandria database"}, "ground_state": {"method": "r²SCAN+rVV10", "program": "dft", "energy_above_hull_meV_per_atom": 34, "band_gap_eV": 2.18, "band_gap_with_spin_orbit_eV": 2.06, "magnetic_order": "none"}, "run_times": {"this_property": ["HSE06 single point with band energies (14 atoms, 3×3×3 k-mesh, bands at 5 k-points): 22 s on 16 vCPUs (Intel Xeon).", "HSE06 single point (14 atoms, 2×2×2 k-mesh): 9 s on 16 vCPUs (Intel Xeon).", "HSE06+SOC single point (14 atoms, 2×2×2 k-mesh): 46 s on 16 vCPUs (Intel Xeon).", "Together these used 21 vCPU-minutes."]}}